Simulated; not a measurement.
{"formula": "RbNaGeF6", "space_group": "P312", "property": "refractive index and optical absorption", "method": {"name": "r²SCAN by independent particles, moved to HSE06's gap, without excitons, local fields, phonons or spin–orbit coupling", "program": "dft", "known_error": "In our tests on 54 crystals with direct gaps over 1.2 eV, it missed the refractive index measured below the gap by 3% on average, while Abbe numbers were about a quarter too high, and absorption near the edge was often only half the measured."}, "notes": ["The onsets rest on HSE06's gap, which is too narrow in such halides, and leave out excitons, which lower a real edge and so take back part of that error. In our tests on five, that gap lay from 1.5 eV under the measured edge of absorption to 0.3 above it.", "The remaining notes are on the crystal's structure and ground state.", "The gap of a halide in r²SCAN is typically 25 to 35% too narrow, by our tests."], "structure": {"cell": {"a": 5.589, "c": 5.758}, "sites": [["Rb", "1a", 0, 0, 0], ["Na", "1d", "1/3", "2/3", 0.5], ["Ge", "1f", "2/3", "1/3", 0.5], ["F", "6l", 0.4077, 0.0628, 0.6798]], "relaxed_in": "r²SCAN", "starting_structure": "a calculated one from the Alexandria database"}, "values": {"refractive_index_at_long_wavelengths": 1.34, "electronic_permittivity": 1.8, "refractive_index_at_589_nm": 1.35, "birefringence_at_long_wavelengths": 0.001, "birefringence_at_589_nm": 0.001, "abbe_number": 110, "onset_of_direct_absorption_at_1_per_μm_eV": 9.03, "onset_above_band_gap_eV": 0.54, "onset_of_direct_absorption_at_10_per_μm_eV": 9.37, "direct_absorption_at_589_nm_per_μm": 0, "efficiency_of_an_ideal_solar_cell_0.5_μm_thick_by_direct_absorption_percent": 0.0}, "ground_state": {"method": "r²SCAN", "program": "dft", "energy_above_hull_meV_per_atom": 22, "magnetic_order": "none"}, "notes_on_the_results": {"notes": ["Every transition is moved up by 1.40 eV, which makes the least direct gap 8.54 eV, as in HSE06. The band gap in HSE06 is 8.49 eV, and without phonons nothing is absorbed between the two.", "The transition across r²SCAN's least direct gap, at Γ, is weak: its Kane energy 2|p|²/m is 0.08 eV, as a mean over polarisations (0.03 across c and 0.18 along c). That is summed over the 3 transitions within about 0.03 eV of the lowest. The first transition at that point whose mean Kane energy is 1 eV or more lies 0.50 eV higher.", "Direct absorption that is under 1 per μm, but can still matter in a thick piece, begins at the least direct gap of 8.54 eV.", "The polarisations' onsets lie close together: their spread, from where one reaches 1 per μm to where all do, is 0.02 eV.", "Up to 16 eV, the mean ε₂, smoothed by 0.1 eV, has peaks of 1.2 at 10.7 eV, 1.6 at 13.3 eV, 0.97 at 14.1 eV and 1.2 at 15.1 eV."]}, "run_times": {"this_property": ["HSE06 single point (9 atoms, 4×4×4 k-mesh): 13 s on 16 vCPUs (Intel Xeon).", "r²SCAN single point with independent-particle optics (9 atoms, 5×5×5 k-mesh, 74 bands, k·p interpolation between the k-points): 27 s on 4 vCPUs (Intel Xeon).", "r²SCAN single point with independent-particle optics (9 atoms, 5×5×5 k-mesh, 1 k-point for the optics, 24 empty bands): 10 s on 4 vCPUs (Intel Xeon).", "Together these used 5.9 vCPU-minutes."]}}